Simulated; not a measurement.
{"formula": "Sr2MgGe2O7", "space_group": "P-42_1m", "property": "core-level binding energy in X-ray photoemission", "of": {"line": "O 1s"}, "method": {"name": "HSE06 without the valence electrons' spin–orbit coupling, with a core electron taken out of one atom in a supercell of 48 atoms, and the valence electrons relaxed (ΔSCF)", "program": "dft", "known_error": "In our tests without moments, this calculation in HSE06 missed 25 measured lines of B to Ti by 0.45 eV on average, mostly on the low side."}, "notes": ["The hole leaves the supercell charged. The DFT code adds 0.80 eV for its periodic images, with the electrons' permittivity of 2.9 to 3.0 that it gives in r²SCAN.", "Counted from the valence band's top, an energy tells as much of that top as of the atom's charge, and a spectrum that is counted from the Fermi level would lie higher.", "The sites of O are numbered as the structure lists them, and a value without a site is the mean over its atoms.", "The energies are the calculation's own, with no measured line to set their scale. In the supercell, the DFT code's search for a lower state of the electrons was off. Satellites, vibrations and surfaces are left out.", "The remaining notes are on the crystal's structure and ground state.", "The gap in r²SCAN is typically 20 to 30% too narrow, by our tests."], "structure": {"cell": {"a": 8.175, "c": 5.318}, "sites": [["Sr", "4e", 0.1652, 0.6652, 0.4917], ["Mg", "2a", 0, 0, 0], ["Ge", "4e", 0.3572, 0.8572, 0.0505], ["O", "2c", 0, 0.5, 0.817], ["O", "4e", 0.3615, 0.8615, 0.7261], ["O", "8f", 0.0816, 0.1783, 0.7949]], "relaxed_in": "r²SCAN", "starting_structure": "a calculated one from the Materials Project"}, "values": {"binding_energy_from_the_valence_band_top_eV": 526.61, "binding_energy_from_the_valence_band_top_by_site_eV": {"O1": 527.58, "O2": 526.37, "O3": 526.5}, "counted_from": "the valence band's top"}, "ground_state": {"method": "r²SCAN", "program": "dft", "energy_above_hull_meV_per_atom": 0, "magnetic_order": "none"}, "notes_on_the_results": {"notes": ["The same calculation in plain r²SCAN gives a mean of 528.12 eV. Part of that difference is the core's own, and alike in all of the element's crystals."]}, "run_times": {"this_property": ["HSE06 single point (24 atoms, 16 k-points): 30 s on 16 vCPUs (AMD EPYC).", "r²SCAN DFPT permittivity and Born charges with their ground state (24 atoms, 24 k-points, further k-points of its own for the field's response): 29 s on 16 vCPUs (AMD EPYC).", "pydefect, image-charge correction: 2 s on 4 vCPUs (AMD EPYC).", "HSE06 ΔSCF core-level binding energy from a ground state and a spin-polarised core-hole run, 2 runs (48 atoms, 2×2×2 k-mesh): 15 to 19 min each on 16 vCPUs (AMD EPYC).", "HSE06 ΔSCF core-level binding energy from a ground state and a spin-polarised core-hole run (48 atoms, 2×2×2 k-mesh): 13 min on 32 vCPUs (AMD EPYC).", "r²SCAN single point (24 atoms, 16 k-points): 13 s on 4 vCPUs (AMD EPYC).", "r²SCAN ΔSCF core-level binding energy from a ground state and a spin-polarised core-hole run, 3 runs (48 atoms, 2×2×2 k-mesh): 31 to 53 s each on 16 vCPUs (AMD EPYC), summing to 2.0 min.", "Together these used 17 vCPU-hours."]}}